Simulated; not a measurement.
{"formula": "C12H8MnN8", "space_group": "P2_1", "property": "relaxed structure and formation energy", "method": {"name": "r²SCAN+rVV10", "program": "dft", "known_error": "On molecular and organic crystals with hydrogen in our tests, none with a Hubbard U, it put 14 formation energies 0.1 eV per atom below their measured enthalpies, and made volumes 5% too small, on average. Its competing phases and elements may have used one too. Put on one zero, their energies agreed within 0.13 meV per atom in nine of ten, but about one magnetic run in fifty ended in another state."}, "notes": ["The hull is built from a list of measured and predicted phases of these elements, in the same method. Most of those were relaxed by a learned potential and then loosely by DFT, which in a few left the potential's cell as it was.", "In our tests the cohesive energies of 22 transition metals missed by 0.4 eV per atom on average, and a compound carries its elements' errors in proportion.", "The formation energy leaves out zero-point energy, which matters with so much hydrogen.", "An organic compound can lie far above the hull and still keep, since its bonds change only over high barriers.", "The groups are judged by their atoms' distances, and leave out bonds to metals.", "A label such as C1 counts that element's sites, in the structure's order.", "Our list of phases has no other structure of this formula, so none was compared.", "r²SCAN makes azides too stable beside N₂. In our tests without dispersion, 11 metal azides all came out below their measured formation enthalpies (Gray and Waddington, 1956, Proc. R. Soc. Lond. A 235, 106), by 0.5 to 1.1 eV for each N₃ group. So an azide can seem stable though the real one would release energy by giving off N₂.", "Without a U, the gap in r²SCAN+rVV10 of a compound with moments on an open d shell can be several times too narrow.", "r²SCAN+rVV10 can choose the wrong magnetic order, or give one to a crystal that really has none."], "values": {"formation_energy_eV_per_atom": 0.034, "energy_above_hull_meV_per_atom": 234, "cohesive_energy_eV_per_atom": 5.24, "band_gap_eV": 1.84, "gap_is_direct": true, "least_direct_gap_eV": 1.84, "density_g_per_cm3": 1.75, "volume_Å3_per_atom": 10.43, "magnetic_order": "antiferromagnetic", "kind_of_order_is_decided_in_this_method": true, "net_moment_μB_per_formula_unit": 0.0, "covalent_groups_of_non_metals_per_formula_unit": {"C12H8N5": 1, "N3": 1}, "dimensions_of_bonding": 2, "is_polar": true, "nearest_neighbours_Å": {"C–H": 1.08, "N–N": 1.17, "C–N": 1.33, "Mn–N": 2.19}, "neighbours": {"Mn": "6 N at 2.19 to 2.28 Å [MnN₆ octahedron, angles 74 to 111°; 1 more N at 2.99 Å]", "C1 and C4": "2 N at 1.34 to 1.35 Å and 1 C at 1.45 Å", "C2 and C6": "1 N at 1.35 Å and 2 C at 1.39 to 1.45 Å", "C3, C5, C8, C9, C11 and C12": "1 H at 1.08 to 1.09 Å and 2 C at 1.39 Å (C–C–C 119°)", "C7 and C10": "1 H at 1.08 Å, 1 N at 1.33 Å and 1 C at 1.39 Å (N–C–C 123°)", "N1 and N3": "1 N at 1.34 Å, 1 C at 1.35 Å (N–N–C 106°) and 1 Mn at 2.19 to 2.21 Å", "N2": "2 C at 1.34 Å (101° apart)", "N4 and N5": "2 C at 1.33 to 1.35 Å (119° apart) and 1 Mn at 2.27 to 2.28 Å", "N6 and N7": "1 N at 1.17 to 1.18 Å and 1 Mn at 2.19 to 2.20 Å (N–N–Mn 122 to 151°)", "N8": "2 N at 1.17 and 1.18 Å (178° apart)", "H1, H2, H3, H4, H5, H6, H7 and H8": "1 C at 1.08 to 1.09 Å"}, "lowest_mixture_of_other_formulas": [{"formula": "C3H6N6", "space_group": "P2_1/c", "share_of_atoms": 0.56, "formation_energy_eV_per_atom": -0.23}, {"formula": "C", "share_of_atoms": 0.302}, {"formula": "NH3", "space_group": "P2_13", "share_of_atoms": 0.069, "formation_energy_eV_per_atom": -0.365, "structure_is_from": "the Materials Project"}, {"formula": "MnN", "space_group": "Fm-3m", "share_of_atoms": 0.069, "formation_energy_eV_per_atom": -0.664, "structure_is_from": "the Materials Project"}], "energy_above_that_mixture_meV_per_atom": 234}, "structure": {"cell": {"a": 8.477, "b": 6.521, "c": 11.744, "beta": 111.3}, "sites": [["Mn", "2a", 0.2098, -0.003, 0.0222], ["C", "2a", 0.0094, 0.1341, 0.7673], ["C", "2a", 0.0959, 0.9554, 0.7445], ["C", "2a", 0.1057, 0.9123, 0.6312], ["C", "2a", 0.1282, 0.9022, 0.2449], ["C", "2a", 0.1883, 0.7352, 0.618], ["C", "2a", 0.2258, 0.0896, 0.2834], ["C", "2a", 0.2391, 0.6578, 0.827], ["C", "2a", 0.2537, 0.6035, 0.7169], ["C", "2a", 0.2775, 0.1661, 0.4021], ["C", "2a", 0.3435, 0.365, 0.2198], ["C", "2a", 0.3646, 0.3509, 0.4279], ["C", "2a", 0.3964, 0.4538, 0.335], ["N", "2a", 0.0086, 0.1679, 0.8801], ["N", "2a", 0.0751, 0.777, 0.3143], ["N", "2a", 0.0791, 0.8416, 0.1276], ["N", "2a", 0.1654, 0.8311, 0.842], ["N", "2a", 0.2614, 0.1867, 0.1943], ["N", "2a", 0.3817, 0.2097, 0.9818], ["N", "2a", 0.425, 0.7921, 0.1122], ["N", "2a", 0.4772, 0.2485, 0.9339], ["H", "2a", 0.0479, 1.0157, 0.5553], ["H", "2a", 0.1977, 0.7025, 0.5301], ["H", "2a", 0.2479, 0.0812, 0.471], ["H", "2a", 0.2865, 0.5587, 0.9063], ["H", "2a", 0.317, 0.4618, 0.7111], ["H", "2a", 0.3675, 0.4388, 0.1451], ["H", "2a", 0.4065, 0.4152, 0.5194], ["H", "2a", 0.46, 0.6008, 0.3494]], "relaxed_in": "r²SCAN+rVV10", "before_relaxation": {"source": "a measured one from the Crystallography Open Database", "space_group": "P2_1", "cell": {"a": 8.697, "b": 6.56, "c": 11.86, "beta": 109.25}, "sites": [["Mn", "2a", 0.2052, 0, 0.0185], ["C", "2a", 0.009, 0.1343, 0.7696], ["C", "2a", 0.0938, 0.9551, 0.7447], ["C", "2a", 0.1025, 0.9092, 0.6327], ["C", "2a", 0.126, 0.8984, 0.2408], ["C", "2a", 0.1817, 0.7376, 0.6172], ["C", "2a", 0.2227, 0.0831, 0.2788], ["C", "2a", 0.2386, 0.6655, 0.8229], ["C", "2a", 0.2498, 0.6111, 0.7137], ["C", "2a", 0.2739, 0.1551, 0.3957], ["C", "2a", 0.3394, 0.3567, 0.2185], ["C", "2a", 0.3587, 0.334, 0.4209], ["C", "2a", 0.3914, 0.4396, 0.3312], ["N", "2a", 0.0114, 0.1696, 0.8808], ["N", "2a", 0.0742, 0.7719, 0.3107], ["N", "2a", 0.0767, 0.842, 0.1258], ["N", "2a", 0.1652, 0.835, 0.8401], ["N", "2a", 0.2582, 0.1837, 0.1913], ["N", "2a", 0.3757, 0.2127, 0.9699], ["N", "2a", 0.4182, 0.7971, 0.1066], ["N", "2a", 0.4788, 0.2521, 0.932], ["H", "2a", 0.0545, 0.9954, 0.5684], ["H", "2a", 0.1896, 0.7064, 0.5428], ["H", "2a", 0.2508, 0.0828, 0.4556], ["H", "2a", 0.2845, 0.5797, 0.8877], ["H", "2a", 0.3023, 0.4914, 0.7052], ["H", "2a", 0.3627, 0.4266, 0.1579], ["H", "2a", 0.3943, 0.3843, 0.4985], ["H", "2a", 0.4469, 0.5631, 0.3463]]}}, "measured": ["Measured at an unlisted temperature: a = 8.697 Å, b = 6.560 Å, c = 11.860 Å and β = 109.25° (Hu et al., Acta Crystallographica E, 2007; COD 2215616). The relaxed volume is 5.3% smaller. In the measured cell, the relaxed fractional coordinates put every atom but H within 0.14 Å of its measured place, and every H within 0.31 Å. A measured place of H is often rough, above all where it was found with X-rays, which hardly see H and put it too near the atom that it is bonded to."], "notes_on_the_results": {"notes": ["DFT reaches this structure both by itself and after a learned potential has taken the relaxation's first steps. No distortion of lower symmetry was looked for, except any that an order of spins or orbitals brings, so the crystal may be unstable against one.", "Its volume ends 5% smaller than in the measured structure from which it began. The calculation leaves out thermal and zero-point expansion.", "The strongest bonds, judged by their lengths, form layers, and the shortest contact between those is H–H at 2.29 Å. Between atoms other than H it is C–N at 3.35 Å.", "The formation energy is relative to antiferromagnetic δ-Mn (lower in r²SCAN+rVV10 than its usual form), graphite, N₂ molecules and H₂ molecules.", "The band gap is direct, at Γ. The valence bands are as high at the zone-boundary point k = (0.5, 0.5, 0), to within 0.01 eV. The conduction bands are as low at the zone-boundary point k = (0, 0.5, 0.5), to within 0.01 eV. Here k is in the reciprocal axes of the conventional cell."]}, "run_times": {"relaxation_and_ground_state": ["The learned potential PET-OMat, first guess at the structure, which DFT may not use (58 atoms): 42 s on 4 vCPUs (AMD EPYC).", "r²SCAN+rVV10 single point, 15 runs (spin-polarised): from 12 s (58 atoms, 12 k-points, light settings) to 56 s (116 atoms, 9 k-points, light settings) on 16 vCPUs (AMD EPYC), summing to 6.1 min.", "r²SCAN+rVV10 relaxation, 6 runs (58 atoms, spin-polarised): from 42 s (36 k-points, 2 steps) to 3.3 min (36 k-points, 13 steps) on 16 vCPUs (AMD EPYC), summing to 8.1 min.", "r²SCAN+rVV10 single point with band energies, 2 runs (58 atoms, 72 k-points, spin-polarised): 2.4 min (bands at 61 k-points) and 2.8 min (bands at 83 k-points) on 16 vCPUs (AMD EPYC).", "Together these used 5.2 vCPU-hours."]}}